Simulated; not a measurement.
{"formula": "LiY3Si2O8F2", "space_group": "C2/c", "property": "electric field gradients and quadrupole couplings", "method": {"name": "r²SCAN", "program": "dft", "known_error": "In our tests on 74 crystals, 83 quadrupole couplings of various elements lay typically 10% from the measured ones, and within 25% four times in five, though small ones can be far off."}, "notes": ["The gradients are for atoms at rest. Vzz is the tensor's principal value of largest size. A coupling is the size of eQVzz/h, for the isotope's tabulated quadrupole moment Q (Stone, IAEA, INDC(NDS)-0833, 2021). A site's number counts its element's sites in the structure's order.", "The remaining notes are on the crystal's structure and ground state.", "The gap in r²SCAN is typically 20 to 30% too narrow, by our tests."], "structure": {"cell": {"a": 17.666, "b": 4.882, "c": 11.624, "beta": 131.18}, "sites": [["Li", "4c", 0.25, 0.25, 0], ["Y", "4e", 0, 0.7147, 0.25], ["Y", "8f", 0.1237, 0.2978, 0.5917], ["Si", "8f", 0.1405, 0.2736, 0.2948], ["O", "8f", 0.036, 0.4142, 0.1401], ["O", "8f", 0.1324, 0.0579, 0.7876], ["O", "8f", 0.1495, 0.4219, 0.4298], ["O", "8f", 0.2243, 0.3954, 0.2908], ["F", "8f", 0.0748, 0.1086, 0.9792]], "relaxed_in": "r²SCAN", "starting_structure": "a measured one from the Crystallography Open Database"}, "values": {"sites": {"Li": {"Vzz_1e21_V_per_m2": 0.27, "asymmetry": 0.09, "Vzz_axis": "at 90° to its shortest bond (to O)", "isotope": "7Li", "quadrupole_coupling_size_MHz": 0.264, "highest_NQR_line_MHz": 0.132}, "Y1": {"Vzz_1e21_V_per_m2": -7.93, "asymmetry": 0.75}, "Y2": {"Vzz_1e21_V_per_m2": 8.96, "asymmetry": 0.25}, "Si": {"Vzz_1e21_V_per_m2": 2.38, "asymmetry": 0.44}, "O1": {"Vzz_1e21_V_per_m2": 3.59, "asymmetry": 0.48, "isotope": "17O", "quadrupole_coupling_size_MHz": 2.22, "highest_NQR_line_MHz": 0.64}, "O2": {"Vzz_1e21_V_per_m2": 4.4, "asymmetry": 0.39, "isotope": "17O", "quadrupole_coupling_size_MHz": 2.73, "highest_NQR_line_MHz": 0.795}, "O3": {"Vzz_1e21_V_per_m2": 4.57, "asymmetry": 0.07, "isotope": "17O", "quadrupole_coupling_size_MHz": 2.83, "highest_NQR_line_MHz": 0.848}, "O4": {"Vzz_1e21_V_per_m2": 4.03, "asymmetry": 0.49, "isotope": "17O", "quadrupole_coupling_size_MHz": 2.5, "highest_NQR_line_MHz": 0.718}, "F": {"Vzz_1e21_V_per_m2": 3.33, "asymmetry": 0.52}}}, "ground_state": {"method": "r²SCAN", "program": "dft", "energy_above_hull_meV_per_atom": 0, "magnetic_order": "none"}, "notes_on_the_results": {"notes": ["Among the atoms of Li, Vzz lies along 2 different directions."]}, "run_times": {"this_property": ["r²SCAN single point with electric field gradients (32 atoms, 120 k-points): 10 s on 16 vCPUs (AMD EPYC)."]}}